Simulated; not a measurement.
{"formula": "C9H11NOS", "space_group": "P-1", "property": "Bader charges", "method": {"name": "r²SCAN+rVV10, with Bader's analysis of the density", "program": "our DFT code", "known_error": "In our tests on over 100 crystals, our DFT code's and VASP's mean charges of an element differed by 0.01 e in the median, and by about 0.3 e at most, in perchlorates, where our DFT code's match a calculation with all the electrons."}, "notes": ["Sites are numbered by element in the order of the structure's list, and are given only where an element's atoms differ by 0.05 e or more.", "A Bader charge is not an oxidation state: in a salt it's usually smaller, and in an alloy it also counts how the atoms share the space.", "Our own script averages the atoms' charges, and gives any maximum of the density on a bond between two like atoms of a non-metal or metalloid to those atoms.", "The remaining notes are on the crystal's structure and ground state.", "In a crystal of molecules, the gap in r²SCAN+rVV10 was typically 35 to 45% narrower than by G₀W₀ in our tests."], "values": {"mean_charges_e": {"C": 0.17, "H": 0.03, "O": -1.17, "N": -1.26, "S": 0.58}, "charges_of_unlike_sites_e": {"C1": 0.02, "C2": 0.03, "C3": 0.02, "C4": -0.25, "C5": 0.95, "C6": 0.04, "C7": 0.01, "C8": 0.69, "C9": -0.02, "H1": 0.02, "H2": 0.03, "H3": 0.0, "H4": 0.0, "H5": 0.04, "H6": 0.16, "H7": 0.01, "H8": -0.01, "H9": 0.03, "H10": 0.04, "H11": 0.03}, "mean_basin_volumes_Å3": {"C": 8.8, "H": 6.4, "O": 18.0, "N": 22.5, "S": 23.2}}, "structure": {"cell": {"a": 5.855, "b": 7.816, "c": 9.953, "alpha": 102.03, "beta": 93.68, "gamma": 104.3}, "sites": [["C", "2i", 0.0509, 0.3805, 0.1608], ["C", "2i", 0.0542, 0.1256, 0.2844], ["C", "2i", 0.077, 0.3244, 0.2989], ["C", "2i", 0.1223, 0.9764, 0.6629], ["C", "2i", 0.2234, 0.0372, 0.2162], ["C", "2i", 0.2695, 0.3962, 0.0842], ["C", "2i", 0.3445, 0.2218, 0.0398], ["C", "2i", 0.3967, 0.2357, 0.5817], ["C", "2i", 0.427, 0.1473, 0.1606], ["H", "2i", 0.0142, 0.5133, 0.1827], ["H", "2i", 0.0572, 0.6389, 0.6378], ["H", "2i", 0.1029, 0.7146, 0.9071], ["H", "2i", 0.1988, 0.1174, 0.9719], ["H", "2i", 0.2491, 0.4032, 0.3569], ["H", "2i", 0.2487, 0.9176, 0.6078], ["H", "2i", 0.2355, 0.4461, -0.0079], ["H", "2i", 0.4188, 0.5002, 0.1497], ["H", "2i", 0.4913, 0.2462, 0.9775], ["H", "2i", 0.5287, 0.2608, 0.2441], ["H", "2i", 0.4583, 0.9402, 0.8723], ["O", "2i", 0.1924, 0.872, 0.2032], ["N", "2i", 0.4464, 0.7337, 0.483], ["S", "2i", 0.1614, 0.2087, 0.675]], "relaxed_in": "r²SCAN+rVV10", "starting_structure": "a measured one from the Crystallography Open Database"}, "ground_state": {"method": "r²SCAN+rVV10", "program": "our DFT code", "energy_above_hull_meV_per_atom": 218, "magnetic_order": "none"}, "notes_on_the_results": {"notes": ["The remaining notes are on the crystal's structure and ground state.", "Its volume ends 8% smaller than in the measured structure from which it began. The calculation leaves out thermal and zero-point expansion."]}, "run_times": {"this_property": ["Our DFT code, r²SCAN+rVV10 single point with Bader charges (46 atoms, 112 k-points): 32 s on 16 vCPUs (Intel Xeon)."]}}